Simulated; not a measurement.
{"step": "Al(acac)Cl2* → Al(acac)Cl* + Cl*", "abbreviations": {"acac": "acetylacetonate, C5H7O2"}, "face": "NiAl(100)", "about": "Part of a network of reactions for the thermal atomic layer deposition of NiAl on itself. The slab was cut from the crystal at rev-vdW-DF2's lattice (a = 2.881 Å), and is 8.6 Å thick, with its lowest 57% of atoms held and Al outermost. In rev-vdW-DF2 its surface energy is 26% above that of the lowest face that was tried, (110), at chemical potentials midway between those of the film's equilibria with its two neighbouring solids. In rev-vdW-DF2's tests of this slab with Cl, CO and an adatom, a finer k-mesh than the energies' moved an energy of adsorption by up to 0.02 eV (1.4%), a wider cell (where the site was the same) by 0.007 eV (0.4%), and more held layers by 0.03 eV (1.9%), where the percentages are of those energies' mean size.", "method": "Plane-wave PAW DFT in our DFT code. rev-vdW-DF2 made the structures and vibrations, from starts that learned potentials proposed, and r²SCAN+rVV10, optB88-vdW and RPBE are single points on those structures. optB88-vdW is close kin to rev-vdW-DF2, so their agreement shows little, and RPBE has no dispersion, so it binds large fragments too weakly. A star marks what is adsorbed. Each fragment is alone in its cell on a clean face, where a film that grows is crowded and rough. Energies are electronic, with no zero-point energy unless they say so. The slab is Al72Ni54, with its lowest 72 atoms held, in a cell of 1.49 nm² by 27.5 Å, with a dipole correction. Its k-mesh is 2×2 shifted for structures and 3×3 shifted for energies, which are extrapolated from a Gaussian smearing of 0.2 eV. Each energy had a search for lower electronic states. rev-vdW-DF2's also tested for a magnet, and the other methods have spin only where it found one. Wavenumbers are with the slab held still, so by the reduced mass the stretch of a bond to one of its atoms is too low, by up to about half where that atom is much the lighter. Reactants and products are each at their lowest found, and apart, from runs that aren't among those timed here. Free molecules and solids were relaxed in rev-vdW-DF2 too, in cells and meshes of their own, and each method has one cutoff for them and the slab. Atoms count as bonded within 1.22 times the sum of their covalent radii plus 0.1 Å, and hollows of different stacking aren't told apart.", "search": "The learned potential PET-MAD began 18 scans and 40 guesses with the bonds half made, and refined the lowest, which it also tried at 24 other places. Another learned potential climbed from 32 copies of the lowest tops. DFT tried 2 of the lowest paths, and a lower one may exist. Moves between sites and conformers are taken to be faster than the step. One calculator jumped between all these structures, which is the likely cause of any warning on its trajectory's energy.", "known_errors": ["Against 15 barriers of small molecules on Ru, Rh, Ir and NiAl, derived from measurements (three are those of functionals that match molecular beams, one of them RPBE), the mean absolute error was 0.41 eV (46% of the mean size) in rev-vdW-DF2, 0.50 (55%) in r²SCAN+rVV10, 0.35 (39%) in optB88-vdW and 0.16 (18%) in RPBE. On average rev-vdW-DF2 put the 7 from the gas 0.56 eV (77%) too low, the 5 splittings on the surface 0.29 eV (31%) too low and the 3 recombinations 0.28 eV (22%) too high. In rev-vdW-DF2, 29 differences between them of over 0.2 eV (0.87 on average) were 58% off, and 86% had the right sign. So rev-vdW-DF2 missed our pass mark (0.2 eV and 25%, with differences under 50% off and 85% right in sign). RPBE met it. Trends between faces are barely tested. No measured case had a halogen, a precursor or a large ligand, or was on Mo or a silicide.", "In all 26 whole reactions that were checked against tabulated enthalpies (of metal halides, carbonyls and RuO₄), all four methods put the way from the gaseous precursor to the film too far uphill, by a mean 1.6 to 1.9 eV a molecule (47% to 57% of the mean size). Their spread doesn't show this error, and how it's shared among the steps is unknown.", "A random 162 steps were searched again on PET-MAD alone, about three times as hard and from another seed. In rev-vdW-DF2 its top was over 0.1 eV lower (about 14% of a typical barrier) in 24, and that much higher in 11. Only 10 of the lower ones were converged saddles that lead to the products, and those were at most 0.5 eV lower.", "As a test of the program alone, VASP made r²SCAN+rVV10 single points on the same structures for 1099 steps of smaller fragments without spin. Its barriers differed from our DFT code's by a mean 0.004 eV (0.6% of their mean size), and by at most 0.03."], "outcome": "The top is a saddle that was converged on DFT's forces, with a negative curvature along its mode. DFT relaxations from its two sides gave the structures before and after it. Those could stop at 0.05 eV/Å, so either may be a shelf and no true minimum.", "top_above_the_reactants_eV": {"rev-vdW-DF2": 0.07, "r²SCAN+rVV10": 0.09, "optB88-vdW": 0.07, "RPBE": 0.06, "range": "0.03 eV, of values near zero (0.02 eV without RPBE)"}, "top_above_the_free_molecule_eV": {"rev-vdW-DF2": -3.48, "r²SCAN+rVV10": -3.76, "optB88-vdW": -3.62, "RPBE": -1.51, "range": "2.25 eV, 73% of their mean size (0.28 eV without RPBE)", "signs": "agree"}, "rates": {"about": "By transition-state theory, at kT/h over the highest in free energy of the top and the two sides, with no tunnelling, diffusion or count of equivalent paths. Where two fragments meet, a constant is per site, and is to be multiplied by both coverages. The adsorbate's atoms vibrate harmonically on a rigid slab, with imaginary modes and those under 50 cm⁻¹ raised to that, which understates the entropy of what is loosely bound.", "°C": [200, 300, 400], "forward": {"rev-vdW-DF2_zero_point_change_to_the_top_eV": -0.01, "rev-vdW-DF2_prefactor_over_the_top_at_300_°C_per_s": "2.7e+12", "log10_rate_constant_per_s": {"rev-vdW-DF2": [11.7, 11.8, 11.9], "r²SCAN+rVV10": [11.5, 11.7, 11.8], "optB88-vdW": [11.8, 11.9, 12.0], "RPBE": [11.9, 12.0, 12.0], "range": [0.4, 0.3, 0.2], "range_without_RPBE": [0.3, 0.2, 0.2]}}, "backward": {"rev-vdW-DF2_zero_point_change_to_the_top_eV": 0.04, "rev-vdW-DF2_prefactor_over_the_top_at_300_°C_per_s": "4.5e+12", "log10_rate_constant_per_s": {"rev-vdW-DF2": [9.3, 9.9, 10.3], "r²SCAN+rVV10": [8.8, 9.5, 9.9], "optB88-vdW": [8.7, 9.4, 9.9], "RPBE": [9.2, 9.8, 10.2], "range": [0.6, 0.5, 0.4], "range_without_RPBE": [0.6, 0.5, 0.4]}}, "from_the_gas": {"about": "Of an ideal gas that is trapped at every collision, and then either leaves or takes this step, on 15 sites a nm².", "collisions_per_site_and_s_at_10_Pa": [5800.0, 5200.0, 4800.0], "log10_chance_per_collision": {"rev-vdW-DF2": [0.0, 0.0, 0.0], "r²SCAN+rVV10": [0.0, 0.0, 0.0], "optB88-vdW": [0.0, 0.0, 0.0], "RPBE": [0.0, 0.0, 0.0], "range": [0.0, 0.0, 0.0], "range_without_RPBE": [0.0, 0.0, 0.0]}}}, "in_rev-vdW-DF2": {"apart": {"Al(acac)Cl2*": "Al to 3 Al; O to 1 Al (×2); C to 1 Al; Cl to 1 Al", "Al(acac)Cl*": "C to 1 Al (×2); O to 1 Al (×2)", "Cl*": "Cl to 2 Al"}, "along_the_path": {"before": {"eV_against_the_top_on_the_structures_mesh": -0.07, "parting_Al1–Cl16_Å": 2.71, "bonded": "Al to 3 Al; O to 1 Al (×2); C to 1 Al; Cl to 1 Al"}, "top": {"eV_against_the_top_on_the_structures_mesh": 0.0, "parting_Al1–Cl16_Å": 3.37, "bonded": "Al to 2 Al; O to 1 Al (×2); C to 1 Al; Cl to 1 Al"}, "after": {"eV_against_the_top_on_the_structures_mesh": -0.07, "parting_Al1–Cl16_Å": 3.83, "bonded": "Al to 2 Al; O to 1 Al (×2); C to 1 Al; Cl to 2 Al"}}, "at_the_top": {"bonds_to_the_slab_Å": {"Al1–Al(s)": [2.74, 2.83], "O7–Al(s)": [1.88], "C10–Al(s)": [2.12], "O15–Al(s)": [1.84], "Cl16–Al(s)": [2.26]}, "own_bonds_Å": {"C2–C6": 1.49, "Al1–O7": 1.94, "C6–O7": 1.41, "C6–C8": 1.36, "C8–C10": 1.48, "C10–C11": 1.52, "Al1–O15": 1.86, "C10–O15": 1.5, "Al1–Cl17": 2.13}, "bader_charge_e": -2.63, "bader_charges_e": {"Al1": 1.56, "C2": 0.03, "C6": 0.37, "O7": -1.44, "C8": -0.1, "C10": -0.13, "C11": 0.03, "O15": -1.43, "Cl16": -0.84, "Cl17": -0.82}, "work_function_eV": {"clean": 4.24, "with_it": 4.38}, "largest_move_of_a_slab_atom_Å": 0.27, "wavenumbers_cm-1": "54i 60 63 89 95 107 130 145 166 192 199 233 251 255 270 282 330 366 382 424 480 490 543 548 573 703 727 829 855 918 986 1001 1011 1053 1137 1159 1272 1347 1356 1403 1412 1418 1437 1574 2898 2909 2962 2971 2995 3027 3059", "structure_Å": "Al1 0.00 0.00 2.22; C2 0.35 -3.83 3.17; H3 0.86 -3.32 4.00; H4 -0.31 -4.61 3.57; H5 1.12 -4.29 2.54; C6 -0.43 -2.81 2.40; O7 0.38 -1.85 1.77; C8 -1.79 -2.67 2.43; H9 -2.34 -3.44 2.99; C10 -2.61 -1.54 1.94; C11 -3.63 -1.11 2.98; H12 -4.25 -0.28 2.60; H13 -4.31 -1.94 3.23; H14 -3.14 -0.77 3.91; O15 -1.75 -0.34 1.66; Cl16 3.31 -0.65 2.09; Cl17 0.11 0.07 4.34; Al(s) 0.54 1.79 0.22; Al(s) -1.54 -0.08 -0.16; Al(s) 0.60 -2.15 -0.07; Al(s) -3.45 -2.08 0.07; Al(s) 2.65 -0.12 -0.01"}}, "notes": ["Whatever has over nine atoms other than H is in a wider cell than the rest. Each energy is taken against its own cell's clean slab.", "No barrier was sought between the gas and its adsorbed state."], "run_times": ["a search for a fragment's poses with the learned potential PET-MAD (143 atoms): 1,163 s on 16 vCPUs (AMD EPYC).", "a search for a step's saddles with the learned potential PET-MAD (143 atoms): 839 s on 16 vCPUs (AMD EPYC).", "rev-vdW-DF2 search for a saddle and its ends in our DFT code, with the learned potential PET-MAD choosing the steps (143 atoms): 1,452 s on 16 vCPUs (Intel Xeon).", "rev-vdW-DF2 relaxation of a slab in our DFT code (126 atoms): 69 s on 16 vCPUs (Intel Xeon).", "rev-vdW-DF2 single point on a slab in our DFT code, with a search for lower electronic states, 3 runs (126 to 143 atoms): 41 to 721 s each on 16 vCPUs (AMD EPYC).", "r²SCAN+rVV10 single point on a slab in our DFT code, with a search for lower electronic states, 2 runs (126 to 143 atoms): 311 to 465 s each on 16 vCPUs (Intel Xeon).", "optB88-vdW single point on a slab in our DFT code, with a search for lower electronic states, 2 runs (126 to 143 atoms): 105 to 259 s each on 16 vCPUs (AMD EPYC, Intel Xeon).", "RPBE single point on a slab in our DFT code, with a search for lower electronic states, 2 runs (126 to 143 atoms): 77 to 196 s each on 16 vCPUs (AMD EPYC, Intel Xeon).", "searches for saddles and their ends with a learned potential, and not DFT (143 atoms): 14 s on one shared H100.", "rev-vdW-DF2 force constants of an adsorbate by finite differences in our DFT code, 3 runs (143 atoms): 1,098 to 2,248 s each on 16 vCPUs (AMD EPYC, Intel Xeon)."]}